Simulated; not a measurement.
{"formula": "NaZn2GaO4", "space_group": "I-42m", "property": "spin–orbit splittings at the band edges", "method": {"name": "r²SCAN with spin–orbit coupling", "program": "dft", "known_error": "In our tests on 11 semiconductors with no atom heavier than tellurium, r²SCAN's split-off energies were typically 5% under the measured ones (in Carrier and Wei, arXiv:cond-mat/0403409), while its gaps are usually too narrow, and its spin splittings have had only one test against measurement (Sakano et al., arXiv:1205.3005)."}, "notes": ["The bands, and so the gap, were made self-consistent with spin–orbit coupling, with no atom moved.", "The remaining notes are on the crystal's structure and ground state.", "The gap of an oxide of Zn, Cd, In or tetravalent Sn in r²SCAN is often half the real one."], "structure": {"cell": {"a": 4.83, "c": 8.384}, "sites": [["Na", "2a", 0, 0, 0], ["Zn", "4d", 0, 0.5, 0.25], ["Ga", "2b", 0, 0, 0.5], ["O", "8i", 0.2166, 0.2166, 0.3677]], "relaxed_in": "r²SCAN", "starting_structure": "a calculated one from the Alexandria database"}, "values": {"r²SCAN_gap_without_the_coupling_eV": 2.12, "r²SCAN_gap_with_the_coupling_eV": 2.12, "valence_top_at": "Γ", "conduction_bottom_at": "Γ", "valence_spin_splitting_meV": 0, "valence_spin_splitting_coefficient_α_eV_Å": "under 0.05", "conduction_spin_splitting_meV": 0, "conduction_spin_splitting_coefficient_α_eV_Å": "under 0.05"}, "ground_state": {"method": "r²SCAN", "program": "dft", "energy_above_hull_meV_per_atom": 34, "magnetic_order": "none"}, "notes_on_the_results": {"notes": ["Without the coupling, the valence edge at Γ has three levels within 176 meV. With it, the second pair of levels there lies 172 meV lower than the first, and the third 181 meV lower. The closest fit to one threefold level has a split-off energy of 15 meV. That doesn't count as a value, since unrelated levels can fit so small an energy by chance.", "Without the coupling, the conduction edge isn't a threefold level that lies clear of the other bands, so it gets no split-off energy.", "Spins at the valence edge: the band's two branches lie within 1 meV of each other. Near Γ they have no splitting that is linear in k, or one with a coefficient under 0.05 eV Å. The fit gives about 0.023, which is too small to be resolved here.", "Spins at the conduction edge: the band's two branches lie within 1 meV of each other. Near Γ they have no splitting that is linear in k, or one with a coefficient under 0.05 eV Å. The fit gives about 0.010, which is too small to be resolved here."]}, "run_times": {"this_property": ["r²SCAN+SOC single point with band energies (8 atoms, 5×5×5 k-mesh, with a search for the band edges over many further k-points): 13 s on 16 vCPUs (Intel Xeon)."]}}